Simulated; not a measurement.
{"formula": "NiCr2TiO6", "space_group": "R3", "property": "electronic permittivity and Born charges", "method": {"name": "HSE06 perturbation theory, with the ions held, on the structure from r²SCAN+U (U = 2.4 eV on Ni, 1 eV on Cr and 1.4 eV on Ti), in its magnetic order", "program": "dft", "known_error": "In our tests of HSE06 on 15 magnetic insulators, beside four in which it gave no value or didn't finish, the electronic permittivity was typically 6% from the measured one, and no crystal's mean error was much over 10%, except in two compounds of Eu, whose values were 20 and 51% too high."}, "notes": ["The indices and the reflectance, at normal incidence, hold well below the gap and above the vibrations, and the polarisability is by Clausius and Mossotti's relation. A single permittivity is a mean over directions, and the single index and the reflectance follow from the mean electronic permittivity. The principal indices are listed lowest first, and the birefringence is their spread.", "Tensors have x along a and y in the plane of a and b, and a Born tensor is that of the atom at its site's listed position, with a row for each direction of the field. An element's sites are numbered in the structure's order.", "The structure's stability wasn't tested in HSE06.", "The remaining notes are on the crystal's structure and ground state.", "In our tests on oxides, the gap in r²SCAN with a U missed measured ones by 0.5 eV on average, and was about as often too wide as too narrow.", "r²SCAN+U can choose the wrong magnetic order, or give one to a crystal that really has none."], "structure": {"cell": {"a": 5.01, "c": 13.675}, "sites": [["Ni", "3a", 0, 0, 0], ["Cr", "3a", 0, 0, 0.2029], ["Cr", "3a", 0, 0, 0.6997], ["Ti", "3a", 0, 0, 0.4987], ["O", "9b", 0.0013, 0.3136, 0.1072], ["O", "9b", 0.0416, 0.6777, 0.2697]], "relaxed_in": "r²SCAN+U (U = 2.4 eV on Ni, 1 eV on Cr and 1.4 eV on Ti)", "starting_structure": "a calculated one from the Alexandria database"}, "values": {"electronic_permittivity": 5.31, "refractive_index": 2.3, "principal_refractive_indices": [2.286, 2.312, 2.312], "birefringence": 0.026, "reflectance_below_the_gap": 0.156, "electronic_polarisability_Å3_per_formula_unit": 13.9, "electronic_permittivity_tensor": [[5.34, 0, 0], [0, 5.34, 0], [0, 0, 5.23]], "born_charges_e": [{"site": "Ni", "mean": 2.27, "tensor": [[2.22, 0.25, 0], [-0.25, 2.22, 0], [0, 0, 2.36]]}, {"site": "Cr1", "mean": 3.18, "tensor": [[3.39, -0.15, 0], [0.15, 3.39, 0], [0, 0, 2.76]]}, {"site": "Cr2", "mean": 3.39, "tensor": [[3.13, 0.02, 0], [-0.02, 3.13, 0], [0, 0, 3.91]]}, {"site": "Ti", "mean": 5.29, "tensor": [[5.56, -0.12, 0], [0.12, 5.56, 0], [0, 0, 4.75]]}, {"site": "O1", "mean": -2.49, "tensor": [[-2.16, -0.24, -0.89], [-0.23, -3.01, -0.45], [-1.06, -0.61, -2.28]]}, {"site": "O2", "mean": -2.23, "tensor": [[-2.61, 0.35, -0.07], [0.33, -1.76, 0.56], [-0.06, 0.6, -2.31]]}]}, "ground_state": {"method": "r²SCAN+U", "program": "dft", "energy_above_hull_meV_per_atom": 16, "magnetic_order": "ferrimagnetic"}, "run_times": {"this_property": ["HSE06 single point (10 atoms, 50 k-points, spin-polarised): 18 s on 16 vCPUs (AMD EPYC).", "HSE06 DFPT permittivity and Born charges with their ground state (10 atoms, 50 k-points, further k-points of its own for the field's response, spin-polarised): 1.9 min on 16 vCPUs (AMD EPYC).", "Together these used 35 vCPU-minutes."]}}